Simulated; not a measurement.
{"formula": "HgSnBi2", "space_group": "R-3m", "property": "Mössbauer parameters", "of": {"nucleus": "119Sn"}, "method": {"name": "r²SCAN+rVV10", "program": "dft", "known_error": "In our tests its isomer shifts missed 27 measured ones by 0.12 mm/s on average, and its splittings were typically a quarter off, and too large for tin(II)."}, "notes": ["The parameters are for atoms at rest. Velocities are for the γ ray of 23.87 keV. The splitting has the sign of eQVzz, for the excited level's tabulated quadrupole moment Q of −132 mb (Stone, IAEA, INDC(NDS)-0833, 2021).", "The isomer shift is against CaSnO₃ or SnO₂, from the density at the nucleus by a straight line that is fitted to the measured shifts of 27 sites. How well it ranks similar crystals hasn't been tested.", "Spin–orbit coupling is left out, which can move the gradients at and beside Hg, Sn and Bi. In our tests it moved some heavy elements' by next to nothing, and Bi's in Bi₂Se₃ by over half."], "caution": "Some of these results are doubtful; see the notes after them.", "structure": {"cell": {"a": 4.378, "c": 21.464}, "sites": [["Hg", "3a", 0, 0, 0], ["Sn", "3b", 0, 0, 0.5], ["Bi", "6c", 0, 0, 0.2509]], "relaxed_in": "r²SCAN+rVV10", "starting_structure": "a calculated one from the Alexandria database"}, "values": {"sites": {"Sn": {"isomer_shift_mm_per_s": 2.38, "quadrupole_splitting_mm_per_s": -0.01}}}, "ground_state": {"method": "r²SCAN+rVV10", "program": "dft", "energy_above_hull_meV_per_atom": 100, "magnetic_order": "none"}, "notes_on_the_results": {"notes": ["At Sn, a coarser mesh of k-points changes the quadrupole splitting by 0.01 mm/s.", "So its gradient, in 10²¹ V/m², isn't given as a value: Vzz = +0.148 along c and η = 0.", "By Löwdin's projections, Sn's valence shell holds 1.58 s and 2.47 p electrons, of which the p orbital along the axis of Vzz holds 0.83 electrons, and the two across it 0.82 each on average. These counts move charge from anions to cations, so they compare only between sites with like neighbours, and to about 0.03 electron. In our tests an imbalance of under 0.2 electron followed the gradient poorly. In a few test crystals an s electron was worth about +3.6 mm/s of shift, and a p electron −0.4."]}, "run_times": {"this_property": ["r²SCAN+rVV10 single point with electric field gradients, 2 runs (4 atoms): 6 s (4,000 k-points) and 19 s (8,788 k-points) on 16 vCPUs (AMD EPYC).", "r²SCAN+rVV10 single point (4 atoms, 2,025 k-points): 24 s on 4 vCPUs (AMD EPYC).", "Together these used 8.3 vCPU-minutes."]}}